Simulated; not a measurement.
{"formula": "CuAu8In2", "space_group": "Immm", "property": "Bader charges", "method": {"name": "r²SCAN, with Bader's analysis of the density", "program": "our DFT code", "known_error": "In our tests on over 100 crystals, our DFT code's and VASP's mean charges of an element differed by 0.01 e in the median, and by about 0.3 e at most, in perchlorates, where our DFT code's match a calculation with all the electrons."}, "notes": ["Sites are numbered by element in the order of the structure's list, and are given only where an element's atoms differ by 0.05 e or more.", "A Bader charge is not an oxidation state: in a salt it's usually smaller, and in an alloy it also counts how the atoms share the space.", "Our own script averages the atoms' charges, and gives any maximum of the density on a bond between two like atoms of a non-metal or metalloid to those atoms.", "Electrons between the atoms, as in an electride, count as an atom's unless the density has a maximum there.", "The values leave out spin–orbit coupling."], "caution": "The crystal's structure or ground state is in some doubt; see the notes after the results.", "values": {"mean_charges_e": {"Cu": 0.41, "Au": -0.28, "In": 0.89}, "charges_of_unlike_sites_e": {"Au1": -0.31, "Au2": -0.23, "Au3": -0.28}, "mean_basin_volumes_Å3": {"Cu": 11.5, "Au": 19.6, "In": 17.4}}, "structure": {"cell": {"a": 4.076, "b": 8.141, "c": 12.256}, "sites": [["Cu", "2a", 0, 0, 0], ["Au", "4h", 0, 0.272, 0.5], ["Au", "4j", 0.5, 0, 0.1776], ["Au", "8l", 0, 0.2486, 0.1586], ["In", "4i", 0, 0, 0.3566]], "relaxed_in": "r²SCAN", "starting_structure": "a calculated one from the Alexandria database"}, "ground_state": {"method": "r²SCAN", "program": "our DFT code", "energy_above_hull_meV_per_atom": 14, "magnetic_order": "none"}, "notes_on_the_results": {"notes": ["The remaining notes are on the crystal's structure and ground state.", "The crystal's relaxation moved far from the starting structure."]}, "run_times": {"this_property": ["Our DFT code, r²SCAN single point with Bader charges (11 atoms, 432 k-points): 78 s on 4 vCPUs (Intel Xeon)."]}}